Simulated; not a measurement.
{"formula": "Ca5P3", "space_group": "P6_3/mcm", "property": "orbital make-up of the electronic states", "method": {"name": "r²SCAN, with Löwdin's projections of the states", "program": "our DFT code", "known_error": "In our tests on 61 crystals, our DFT code and VASP agreed within 0.05 eV on a centre and 1 point on a share nine times in ten, but another choice of orbitals often changes a share by 10 to 60% of itself, and typically moves a centre by 0.1 eV, or by 0.3 for an early metal's d and 0.7 for a metal's p."}, "notes": ["Our DFT code projects the states on free atoms' orbitals, made orthogonal by Löwdin's method, and our own script averages over energy, so counts and shares are approximate.", "A shell's centre is the mean energy of the middle 80% of its filled states, over all its element's atoms, and its marks are the means around their 10% and 90% points. Its count includes its share of the bonds, so a formally empty shell has one too.", "Energies are from the Fermi level, and states are counted down to −17 eV. A shell may have gaps between its marks, so its centre is a mean and needn't be a level. Weight in a distant band can pull a mark far out, and the centre too.", "Densities of states are of both spins, and are converged to about 5%, except beside narrow peaks and in dips. Those at the Fermi level are averaged over about 0.1 eV, so beside a steep edge they take in its tail.", "The rest of the states lies in shells that aren't named, such as most elements' outer s, or in no orbital, as between the atoms. Most metals' empty p shells aren't projected on, so their neighbours' counts and shares take in part of that weight.", "The empty d shell of Ca is projected on for the shares, and not for the counts.", "The d shell of Ca is wide enough to take in part of the neighbours' states, so its weight at the Fermi level can be too high.", "The remaining notes are on the crystal's structure and ground state.", "r²SCAN can give a metal moments that are too large, or that the real one lacks, and can choose the wrong order."], "caution": "The crystal's structure or ground state is in some doubt; see the notes after the results.", "values": {"filled_shells": {"P 3p": {"electrons_per_atom": 4.9, "centre_eV": -2.83, "lower_mark_eV": -4.0, "upper_mark_eV": -1.9}}, "states_at_the_fermi_level_per_eV_per_atom": 0.053, "mean_states_per_eV_per_atom_in_ranges_from_the_fermi_level": {"−1.5 to 0 eV": 0.11, "−0.3 to 0 eV": 0.055, "0 to 0.3 eV": 0.071, "0 to 1.5 eV": 0.49}, "shares_at_the_fermi_level_percent": {"Ca 3d": 66, "P 3p": 10, "the rest": 24}, "states_at_the_fermi_level_per_eV_per_atom_of_its_element": {"Ca 3d": 0.056, "P 3p": 0.014}}, "structure": {"cell": {"a": 8.275, "c": 6.672}, "sites": [["Ca", "4d", "1/3", "2/3", 0], ["Ca", "6g", 0.2552, 0, 0.25], ["P", "6g", 0.6105, 0, 0.25]], "relaxed_in": "r²SCAN", "starting_structure": "a calculated one, made by putting other elements into a structure from the Materials Project or the Crystallography Open Database and relaxing it with the learned potential PET-OMat"}, "ground_state": {"method": "r²SCAN", "program": "our DFT code", "energy_above_hull_meV_per_atom": 0, "magnetic_order": "ferromagnetic", "kind_of_order_is_decided_in_this_method": false}, "notes_on_the_results": {"notes": ["Within 1.5 eV of the Fermi level the density of states, per eV and atom and averaged over about 0.1 eV, is highest (1.01) at the upper end of that range. Within 1.5 eV of the Fermi level it is lowest (0.048) at +0.05 eV.", "The remaining notes are on the crystal's structure and ground state.", "Learned potentials relaxed some other structures of this formula and put them higher, and DFT didn't calculate them, so one may still be lower.", "The magnetic order is undecided, since a rougher run with opposed spins, which are slight within the atomic spheres, ended near or below parallel spins and wasn't followed up.", "The ground state's bands, in r²SCAN, touch or overlap only slightly, and that functional can close a real gap."]}, "run_times": {"this_property": ["Our DFT code, r²SCAN single point with density of states, 2 runs (16 atoms, 150 k-points, 810-point k-mesh for the density of states, spin-polarised): 62 to 64 s each on 16 vCPUs (AMD EPYC).", "Of these, the runs added for the analysis of the shells (methods run: r²SCAN) used 17 vCPU-minutes.", "Of these, the runs added for the analysis of the Fermi level (methods run: r²SCAN) used 17 vCPU-minutes.", "A calculation may also rest on runs that weren't added for it."]}}